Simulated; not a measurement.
{"material": "amorphous SiO₂/largely crystalline HfO₂ with an oxide layer of 75% Mg and 25% Ba", "family": "dipole layers between amorphous silica and largely crystalline hafnia", "design": {"dopant": "Mg", "codopant": "Ba", "share": 25}, "added_cations_1e14_per_cm2": {"Ba": 1.81, "Mg": 5.44}, "method": "Learned potentials made this structure. NEP89 quenched the two films, and PET-MAD relaxed them, and then, with every mass set to 25 u, melted the middle of the stack at 5000 K, held it at 3200 K for 4.5 ps, cooled it to 1400 K in 9 ps and then to 100 K, and relaxed it. r²SCAN at 500 eV (PAW, Γ point, dipole correction) then relaxed it for up to 12 steps, towards 0.12 eV/Å. Atoms tagged 0 stayed where the potentials put them, and those tagged 2 moved as one body. The undoped stacks' and crystalline oxides' values were calculated beforehand in the DFT code, with the same PAW files. A threshold shift is the vacuum step of a blank, which is the same stack with a layer of HfO₂, less this stack's.", "check_against_measurements": "This method missed its check: for six elements, differences between mean shifts were 0.32 V off, where 0.25 was allowed and predicting no change gives 0.44. That supports a large change's direction, and not its size. The other quantities are unchecked. No measured shift was compared for Ba.", "limits": "There is no silicon channel, gate metal or fixed charge, and the layer was put at the interface by hand. The potentials have no explicit long-range electrostatics. PET-MAD's energies favour large dipoles more than r²SCAN's do, so it probably exaggerates differences between layers. The slab's free faces can set its gap. The melt's height is fixed by an assumed volume for each oxide, which the added thickness mostly repeats.", "note": "This is one small glass. Its step scatters from glass to glass by 0.6 to 1.2 V, depending on the layer, so only the mean of many is a prediction. A state's shares are as the DFT code divides it among the atoms, and another division would give other shares.", "zero_of_the_shifts": "The blank only adds HfO₂ to HfO₂, which should shift nothing, yet its vacuum step lies 0.26 ± 0.05 V from that of the stack with no layer, for an unknown cause. So the zero of these shifts is unsure by about that much, and those from the blank were mostly more negative than the measured ones.", "threshold_shift_of_all_cells_V": {"mean": -0.705, "standard_error": 0.079, "cells": 128, "mean_from_the_stack_with_no_layer": -0.441}, "r2SCAN": {"vacuum_step_hafnia_less_silica_eV": -0.556, "slab_gap_eV": 4.372, "highest_filled_state_shares": {"Si": 0.03, "O": 0.95, "Hf": 0.01, "Ba": 0.0, "Mg": 0.01}, "lowest_empty_state_shares": {"Si": 0.0, "O": 0.39, "Hf": 0.6, "Ba": 0.0, "Mg": 0.0}, "threshold_shift_V": -0.924, "largest_force_left_eV_per_angstrom": 0.184, "dopants": {"Ba": {"effective_coordination_number": 5.85, "oxygen_bond_angstrom": 2.684, "share_of_its_oxygens_on_Si": 0.69, "share_of_its_oxygens_on_Hf": 0.46}, "Mg": {"effective_coordination_number": 4.37, "oxygen_bond_angstrom": 2.04, "share_of_its_oxygens_on_Si": 0.38, "share_of_its_oxygens_on_Hf": 0.69}}, "Si_O_Si_bridges": 42, "oxygens_on_one_Si": 12, "O_O_bonds": 0}, "structure_from_the_learned_potentials": {"cell_angstrom": [10.5, 10.5, 29.0], "elements": "Si O Si O O O O O O Si O O Si O O O Si O O O Si O O O Si O O O O O Si O Si Si Si Si Si Si O O O O O Si Si O O O Si O O Si O Si Si O O Si O Si O O O O Si O O O O O Si O O Hf O O O O O O O O Hf Hf O Hf O O Hf O O O O O O O O O Hf Hf Hf Hf Hf Hf Hf O Hf O O O O O Hf Hf Hf Hf O O O Hf O O O Hf O O O Hf O O O O O Hf Hf O O O O Hf O Hf O O Ba O O O Mg Mg Ba Mg O O O Mg O Mg O Mg", "tags": "0010100110000100011111110000010100001110001101101101011001100100011011102112212211121121212121122212121112211112112122112222112222121221121212211111111111111111", "positions_angstrom": [[4.132, 8.754, 6.172], [2.688, 8.373, 5.47], [1.363, 10.238, 12.162], [7.721, 10.191, 6.534], [1.528, 3.233, 13.75], [3.812, 10.216, 6.78], [1.936, 1.716, 6.291], [4.273, 2.36, 10.533], [4.272, 8.495, 12.379], [5.612, 3.394, 6.884], [0.353, 2.418, 8.38], [10.269, 0.332, 6.887], [8.254, 7.881, 8.708], [6.447, 3.81, 13.357], [8.756, 3.938, 8.143], [3.432, 5.638, 8.59], [9.342, 2.672, 8.974], [2.273, 0.645, 11.088], [2.089, 7.066, 12.757], [6.95, 2.71, 10.73], [4.516, 8.728, 10.807], [5.287, 4.633, 11.012], [8.142, 1.014, 12.372], [1.425, 6.415, 10.324], [0.407, 1.832, 6.842], [3.043, 1.366, 8.56], [9.001, 9.326, 8.69], [4.945, 4.82, 6.461], [0.233, 7.231, 5.792], [0.805, 8.882, 11.39], [9.237, 6.753, 6.23], [3.386, 7.974, 9.976], [8.638, 3.799, 6.516], [2.546, 6.866, 9.215], [3.883, 5.871, 7.036], [1.753, 7.31, 6.318], [0.848, 7.272, 11.682], [7.247, 10.275, 13.027], [4.549, 10.239, 10.208], [9.83, 2.774, 6.015], [2.514, 5.866, 6.14], [5.71, 3.415, 8.488], [2.361, 4.668, 15.81], [2.177, 3.153, 15.239], [7.04, 8.724, 6.314], [4.436, 5.538, 13.316], [7.706, 9.858, 14.566], [8.46, 1.379, 8.496], [5.58, 3.282, 10.12], [9.455, 2.678, 10.569], [4.424, 7.41, 7.06], [7.173, 7.6, 11.376], [5.634, 8.903, 5.51], [5.764, 5.031, 12.596], [8.245, 2.471, 11.679], [9.16, 6.843, 7.853], [8.917, 5.226, 5.803], [3.507, 0.971, 10.077], [8.219, 7.265, 10.19], [3.354, 1.25, 6.992], [6.888, 8.104, 7.836], [10.096, 6.504, 12.24], [7.098, 3.296, 6.219], [4.581, 2.198, 6.48], [8.854, 0.055, 7.646], [1.349, 2.112, 16.186], [4.96, 10.043, 15.824], [1.863, 7.658, 7.937], [6.976, 6.23, 12.307], [5.868, 7.94, 10.505], [3.069, 8.204, 13.425], [8.114, 7.74, 5.568], [9.182, 1.607, 23.475], [6.735, 9.242, 16.214], [3.071, 6.865, 17.699], [6.373, 1.604, 23.526], [9.183, 5.109, 23.473], [7.822, 8.577, 19.928], [1.443, 3.356, 21.714], [3.938, 8.605, 23.476], [4.872, 8.642, 18.363], [10.244, 8.667, 19.398], [1.319, 7.922, 18.514], [10.477, 10.354, 23.102], [6.274, 1.977, 15.558], [4.247, 3.592, 19.529], [3.933, 1.612, 23.471], [3.67, 2.406, 15.116], [7.81, 1.606, 22.002], [5.405, 4.758, 16.188], [3.974, 6.855, 21.517], [0.023, 0.585, 18.355], [9.189, 8.607, 23.476], [8.249, 5.084, 19.807], [0.334, 3.36, 18.594], [3.93, 5.109, 23.477], [6.372, 5.105, 23.527], [3.968, 3.362, 21.516], [1.644, 1.706, 18.181], [5.227, 6.856, 23.102], [7.18, 5.793, 16.584], [2.562, 5.107, 22.0], [8.893, 3.377, 18.975], [9.012, 6.966, 19.375], [4.235, 6.867, 19.357], [6.693, 3.356, 21.713], [10.48, 6.856, 23.098], [8.25, 7.078, 17.571], [1.495, 8.729, 16.751], [2.846, 1.675, 19.896], [5.49, 2.426, 18.525], [9.219, 3.355, 21.519], [7.748, 3.222, 15.017], [4.936, 2.929, 16.701], [7.81, 5.106, 22.002], [3.564, 8.905, 16.776], [9.222, 10.354, 21.518], [1.123, 5.106, 23.524], [2.991, 0.132, 17.726], [8.909, 10.272, 19.266], [1.123, 1.605, 23.53], [6.379, 8.607, 23.528], [6.696, 10.355, 21.71], [5.222, 3.356, 23.1], [8.182, 5.29, 14.958], [5.357, 5.279, 19.096], [6.698, 6.857, 21.716], [5.23, 10.354, 23.1], [1.446, 10.356, 21.714], [3.973, 10.353, 21.519], [2.716, 8.511, 19.873], [9.223, 6.857, 21.516], [7.951, 3.814, 17.171], [2.565, 8.607, 22.002], [2.559, 1.606, 22.003], [8.193, 1.649, 19.769], [3.132, 3.333, 17.86], [1.449, 6.858, 21.708], [2.835, 5.196, 19.841], [10.473, 3.355, 23.102], [3.474, 7.784, 14.917], [7.814, 8.606, 22.003], [1.129, 8.604, 23.525], [6.153, 7.388, 15.912], [2.563, 4.354, 11.813], [0.281, 0.618, 12.87], [8.03, 10.022, 17.482], [7.61, 8.883, 12.221], [3.815, 10.303, 19.506], [3.928, 5.834, 15.273], [10.242, 10.344, 15.661], [4.897, 0.991, 14.462], [9.248, 2.088, 15.063], [2.272, 9.642, 13.424], [0.316, 6.229, 18.564], [1.718, 4.859, 17.987], [8.864, 3.488, 12.814], [8.755, 5.495, 13.097], [5.743, 0.244, 12.965], [10.363, 2.332, 13.534]]}, "structure_after_r2SCAN": {"cell_angstrom": [10.5, 10.5, 29.0], "elements": "Si O Si O O O O O O Si O O Si O O O Si O O O Si O O O Si O O O O O Si O Si Si Si Si Si Si O O O O O Si Si O O O Si O O Si O Si Si O O Si O Si O O O O Si O O O O O Si O O Hf O O O O O O O O Hf Hf O Hf O O Hf O O O O O O O O O Hf Hf Hf Hf Hf Hf Hf O Hf O O O O O Hf Hf Hf Hf O O O Hf O O O Hf O O O Hf O O O O O Hf Hf O O O O Hf O Hf O O Ba O O O Mg Mg Ba Mg O O O Mg O Mg O Mg", "tags": "0010100110000100011111110000010100001110001101101101011001100100011011102112212211121121212121122212121112211112112122112222112222121221121212211111111111111111", "positions_angstrom": [[4.132, 8.754, 6.172], [2.688, 8.373, 5.47], [1.362, 10.408, 12.13], [7.721, 10.191, 6.534], [1.59, 3.573, 13.51], [3.812, 10.216, 6.78], [1.936, 1.716, 6.291], [4.346, 2.392, 10.525], [4.241, 8.656, 12.333], [5.612, 3.394, 6.884], [0.353, 2.418, 8.38], [10.269, 0.332, 6.887], [8.254, 7.881, 8.708], [6.485, 3.861, 13.284], [8.756, 3.938, 8.143], [3.432, 5.638, 8.59], [9.342, 2.672, 8.974], [2.322, 0.756, 11.082], [2.09, 7.207, 12.689], [7.021, 2.708, 10.709], [4.56, 8.781, 10.773], [5.422, 4.694, 10.948], [8.271, 1.14, 12.448], [1.376, 6.523, 10.306], [0.407, 1.832, 6.842], [3.043, 1.366, 8.56], [9.001, 9.326, 8.69], [4.945, 4.82, 6.461], [0.233, 7.231, 5.792], [0.81, 9.049, 11.344], [9.237, 6.753, 6.23], [3.5, 7.883, 9.966], [8.638, 3.799, 6.516], [2.546, 6.866, 9.215], [3.883, 5.871, 7.036], [1.753, 7.31, 6.318], [0.828, 7.435, 11.653], [7.4, 10.31, 12.956], [4.532, 10.251, 10.09], [9.83, 2.774, 6.015], [2.514, 5.866, 6.14], [5.71, 3.415, 8.488], [2.588, 5.01, 15.497], [2.382, 3.495, 14.925], [7.04, 8.724, 6.314], [4.57, 5.715, 13.207], [7.78, 9.804, 14.484], [8.46, 1.379, 8.496], [5.66, 3.299, 10.118], [9.505, 2.704, 10.555], [4.424, 7.41, 7.06], [7.292, 7.681, 11.374], [5.634, 8.903, 5.51], [5.879, 5.126, 12.529], [8.312, 2.569, 11.694], [9.16, 6.843, 7.853], [8.917, 5.226, 5.803], [3.546, 1.025, 10.066], [8.246, 7.227, 10.157], [3.354, 1.25, 6.992], [6.888, 8.104, 7.836], [10.056, 6.75, 12.26], [7.098, 3.296, 6.219], [4.581, 2.198, 6.48], [8.854, 0.055, 7.646], [1.513, 2.51, 15.891], [5.201, 10.083, 15.389], [1.863, 7.658, 7.937], [7.071, 6.325, 12.303], [5.968, 8.074, 10.56], [3.038, 8.36, 13.361], [8.114, 7.74, 5.568], [9.432, 2.196, 23.096], [6.861, 9.16, 16.217], [3.237, 7.368, 17.454], [6.623, 2.193, 23.146], [9.433, 5.698, 23.093], [7.998, 9.115, 19.58], [1.693, 3.944, 21.334], [4.188, 9.194, 23.097], [5.286, 9.051, 17.898], [10.4, 9.22, 19.008], [1.547, 8.434, 18.326], [10.727, 10.942, 22.722], [6.378, 1.971, 15.438], [4.504, 4.13, 19.139], [4.183, 2.2, 23.092], [3.804, 2.638, 14.733], [8.06, 2.195, 21.623], [5.622, 4.511, 16.123], [4.224, 7.444, 21.137], [0.136, 1.179, 18.07], [9.439, 9.196, 23.096], [8.454, 5.658, 19.423], [0.656, 3.922, 18.28], [4.18, 5.698, 23.097], [6.622, 5.694, 23.147], [4.218, 3.951, 21.137], [1.781, 2.237, 17.866], [5.477, 7.445, 22.722], [7.052, 5.875, 16.732], [2.812, 5.696, 21.621], [9.24, 3.875, 18.814], [9.158, 7.528, 18.948], [4.504, 7.413, 19.011], [6.943, 3.945, 21.333], [10.73, 7.445, 22.718], [8.091, 7.606, 17.233], [1.741, 9.471, 16.71], [2.964, 2.214, 19.562], [5.487, 2.499, 18.508], [9.469, 3.944, 21.139], [7.711, 3.431, 15.033], [4.902, 2.63, 16.564], [8.06, 5.695, 21.622], [3.771, 9.319, 16.473], [9.472, 10.943, 21.138], [1.373, 5.695, 23.144], [3.601, 0.929, 17.224], [9.033, 10.828, 18.915], [1.373, 2.194, 23.15], [6.629, 9.196, 23.148], [6.946, 10.944, 21.33], [5.472, 3.945, 22.72], [8.09, 5.48, 14.994], [5.68, 5.806, 18.612], [6.948, 7.446, 21.336], [5.48, 10.943, 22.721], [1.696, 10.945, 21.334], [4.223, 10.942, 21.14], [3.08, 9.116, 19.471], [9.473, 7.446, 21.136], [8.136, 4.056, 17.165], [2.815, 9.196, 21.623], [2.809, 2.195, 21.623], [8.367, 2.192, 19.478], [3.338, 3.8, 17.573], [1.699, 7.447, 21.328], [3.152, 5.771, 19.49], [10.723, 3.944, 22.723], [3.446, 7.983, 14.847], [8.064, 9.195, 21.624], [1.379, 9.193, 23.146], [5.913, 7.283, 15.844], [2.75, 4.584, 11.682], [0.335, 0.862, 12.827], [8.117, 10.4, 17.202], [7.867, 8.972, 12.108], [4.313, 11.21, 19.119], [4.305, 6.092, 15.171], [10.228, 10.612, 15.452], [5.094, 1.146, 14.116], [9.302, 2.397, 15.029], [2.227, 9.784, 13.397], [0.442, 6.778, 18.135], [1.949, 5.39, 17.52], [8.914, 3.686, 12.733], [8.822, 5.661, 13.185], [5.91, 0.259, 12.69], [10.446, 2.616, 13.504]]}, "run_times": ["melt and quench of 2 cells with the learned potential PET-MAD, 64 runs (160 atoms): 1,922 to 4,741 s each on 4 vCPUs (AMD EPYC, Intel Xeon).", "r²SCAN relaxation, 128 runs (160 atoms): 96 to 1,049 s each on 16 vCPUs (AMD EPYC, Intel Xeon).", "HSE06 single point, 4 runs (160 atoms): 416 to 700 s each on 16 vCPUs (AMD EPYC, Intel Xeon)."]}